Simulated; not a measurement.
{"formula": "Mg6HfS8", "space_group": "Fm-3m", "property": "electronic permittivity and Born charges", "method": {"name": "HSE06 perturbation theory, with the ions held, on the structure from r²SCAN", "program": "dft", "known_error": "In our tests of HSE06 on 19 crystals without moments, the electronic permittivity was typically 2% from the measured one, and at worst 35% too low."}, "notes": ["The indices and the reflectance, at normal incidence, hold well below the gap and above the vibrations, and the polarisability is by Clausius and Mossotti's relation.", "Tensors have x along a and y in the plane of a and b, and a Born tensor is that of the atom at its site's listed position, with a row for each direction of the field. An element's sites are numbered in the structure's order.", "The structure's stability wasn't tested in HSE06.", "The values leave out spin–orbit coupling.", "The remaining notes are on the crystal's structure and ground state.", "The gap in r²SCAN is typically 20 to 30% too narrow, by our tests."], "values": {"electronic_permittivity": 5.16, "refractive_index": 2.27, "principal_refractive_indices": [2.272, 2.272, 2.272], "birefringence": 0.0, "reflectance_below_the_gap": 0.151, "electronic_polarisability_Å3_per_formula_unit": 39.3, "electronic_permittivity_tensor": [[5.16, 0, 0], [0, 5.16, 0], [0, 0, 5.16]], "born_charges_e": [{"site": "Mg", "mean": 2.31, "tensor": [[2.32, 0, 0], [0, 2.31, 0.76], [0, 0.76, 2.31]]}, {"site": "Hf", "mean": 4.39}, {"site": "S1", "mean": -2.29}, {"site": "S2", "mean": -2.28, "tensor": [[-2.38, 0, 0], [0, -2.23, 0], [0, 0, -2.23]]}]}, "structure": {"cell": {"a": 10.428}, "sites": [["Mg", "24d", 0, 0.25, 0.25], ["Hf", "4a", 0, 0, 0], ["S", "8c", 0.25, 0.25, 0.25], ["S", "24e", 0.2441, 0, 0]], "relaxed_in": "r²SCAN", "starting_structure": "a calculated one, made by putting other elements into a structure from the Materials Project or the Crystallography Open Database and relaxing it with the learned potential PET-OMat"}, "ground_state": {"method": "r²SCAN", "program": "dft", "energy_above_hull_meV_per_atom": 10, "magnetic_order": "none"}, "notes_on_the_results": {"notes": ["The DFT code puts the error of ε∞ from its k-points at 0.22, or 4.3% of its mean, which is within the 5% that we allow."]}, "run_times": {"this_property": ["HSE06 single point (15 atoms, 16 k-points): 10 s on 16 vCPUs (AMD EPYC).", "HSE06 DFPT permittivity and Born charges with their ground state (15 atoms, 16 k-points, 32-point k-mesh for the field's response in a reduced basis, 2×2×2 k-mesh for the exact exchange in that response): 11 min on 16 vCPUs (AMD EPYC).", "Together these used 3.1 vCPU-hours."]}}